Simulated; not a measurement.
{"formula": "Ba2LaAuO6", "space_group": "Fm-3m", "property": "orbital make-up of the electronic states", "method": {"name": "r²SCAN, with Löwdin's projections of the states", "program": "our DFT code", "known_error": "In our tests on 61 crystals, our DFT code and VASP agreed within 0.05 eV on a centre and 1 point on a share nine times in ten, but another choice of orbitals often changes a share by 10 to 60% of itself, and typically moves a centre by 0.1 eV, or by 0.3 for an early metal's d and 0.7 for a metal's p."}, "notes": ["Our DFT code projects the states on free atoms' orbitals, made orthogonal by Löwdin's method, and our own script averages over energy, so counts and shares are approximate.", "A shell's centre is the mean energy of the middle 80% of its filled states, over all its element's atoms, and its marks are the means around their 10% and 90% points. Its count includes its share of the bonds, so a formally empty shell has one too.", "What a shell has below the lowest energy that is counted, as in the 2s bands of N, O and F, is left out, so its count can be short.", "Energies are from the valence-band top, and states are counted down to −12 eV, or −17 for Ba 5p. A shell may have gaps between its marks, so its centre is a mean and needn't be a level. Weight in a distant band can pull a mark far out, and the centre too.", "The shares of the highest filled and the lowest empty state are means over any states that are degenerate with them. Those within 0.3 eV can differ, since a flatter band nearby can outweigh that state.", "The rest of the states lies in shells that aren't named, such as most elements' outer s, or in no orbital, as between the atoms. Most metals' empty p shells aren't projected on, so their neighbours' counts and shares take in part of that weight.", "The empty d shell of Ba is projected on for the shares, and not for the counts.", "The d shells of Ba and La are wide enough to take in part of the neighbours' states, so their weight in the filled states can be too high.", "The f shell of La is empty in the free atom, so its count is mixed in from other states, and its weight in the filled states depends much on the projection.", "These states are calculated without spin–orbit coupling, which would split Au 5d and Ba 5p.", "The remaining notes are on the crystal's structure and ground state.", "In our tests on compounds of Rh, Ir, Pd, Pt or Au with oxygen or a halogen, the gap in r²SCAN was typically 30 to 50% narrower than HSE06's, which may itself be too wide."], "values": {"filled_shells": {"Ba 5p": {"electrons_per_atom": 5.9, "centre_eV": -10.92, "lower_mark_eV": -11.1, "upper_mark_eV": -10.7}, "La 5d": {"electrons_per_atom": 1.4, "centre_eV": -2.38, "lower_mark_eV": -7.3, "upper_mark_eV": -0.9}, "La 4f": {"electrons_per_atom": 0.3, "centre_eV": -1.25, "lower_mark_eV": -3.9, "upper_mark_eV": -0.4}, "Au 5d": {"electrons_per_atom": 8.1, "centre_eV": -4.98, "lower_mark_eV": -5.9, "upper_mark_eV": -0.6}, "O 2p": {"electrons_per_atom": 5.0, "centre_eV": -1.49, "lower_mark_eV": -4.7, "upper_mark_eV": -0.3}}, "shares_within_0.3_eV_of_the_valence_band_top_percent": {"O 2p": 81, "Au 5d": 13, "Ba 5d": 3, "La 4f": 1, "the rest": 2}, "shares_within_0.3_eV_of_the_conduction_band_bottom_percent": {"O 2p": 44, "Au 5d": 35, "La 5d": 10, "La 4f": 1, "the rest": 10}, "shares_of_the_highest_filled_state_percent": {"O 2p": 73, "Au 5d": 22, "Ba 5d": 3, "the rest": 2}, "shares_of_the_lowest_empty_state_percent": {"O 2p": 40, "Au 5d": 37, "La 5d": 12, "the rest": 10}}, "structure": {"cell": {"a": 8.601}, "sites": [["Ba", "8c", 0.25, 0.25, 0.25], ["La", "4a", 0, 0, 0], ["Au", "4b", 0.5, 0.5, 0.5], ["O", "24e", 0.2683, 0, 0]], "relaxed_in": "r²SCAN", "starting_structure": "a calculated one from the Open Quantum Materials Database"}, "ground_state": {"method": "r²SCAN", "program": "our DFT code", "energy_above_hull_meV_per_atom": 14, "magnetic_order": "none"}, "notes_on_the_results": {"notes": ["The highest energy at which Ba 5p holds most of the states is −10.76 eV, and the next band begins 4.45 eV above that."]}, "run_times": {"this_property": ["Our DFT code, r²SCAN single point with density of states, 2 runs (10 atoms, 5×5×5 k-mesh, 11×11×11 k-mesh for the density of states): 6 to 8 s each on 16 vCPUs (AMD EPYC).", "Of these, the runs added for the analysis of the shells (methods run: r²SCAN) used 96 vCPU-seconds.", "Of these, the runs added for the analysis of the band edges (methods run: r²SCAN) used 2.1 vCPU-minutes.", "A calculation may also rest on runs that weren't added for it."]}}